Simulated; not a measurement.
{"formula": "Tl2B2S5", "space_group": "Cmcm", "property": "electric field gradients and quadrupole couplings", "method": {"name": "r²SCAN+rVV10", "program": "dft", "known_error": "In our tests on 74 crystals, 83 quadrupole couplings of various elements lay typically 10% from the measured ones, and within 25% four times in five, though small ones can be far off."}, "notes": ["The gradients are for atoms at rest. Vzz is the tensor's principal value of largest size. A coupling is the size of eQVzz/h, for the isotope's tabulated quadrupole moment Q (Stone, IAEA, INDC(NDS)-0833, 2021). A site's number counts its element's sites in the structure's order.", "Spin–orbit coupling is left out, which can move the gradients at and beside Tl. In our tests it moved some heavy elements' by next to nothing, and Bi's in Bi₂Se₃ by over half.", "We haven't compared a gradient at Tl with measurement, so the known error doesn't cover it.", "The remaining notes are on the crystal's structure and ground state.", "The gap in r²SCAN+rVV10 is typically 20 to 30% too narrow, by our tests.", "With spin–orbit coupling a gap in r²SCAN+rVV10 is usually too narrow, so it needn't be nearer the real one than the gap without."], "structure": {"cell": {"a": 14.751, "b": 7.614, "c": 7.568}, "sites": [["Tl", "8e", 0.1588, 0, 0], ["B", "8g", 0.0966, 0.4033, 0.25], ["S", "4c", 0, 0.2539, 0.25], ["S", "8g", 0.0708, 0.6364, 0.25], ["S", "8g", 0.2094, 0.3213, 0.25]], "relaxed_in": "r²SCAN+rVV10", "starting_structure": "a guess, made by putting other elements into another crystal's structure, and relaxing or resizing it with learned potentials"}, "values": {"sites": {"Tl": {"Vzz_1e21_V_per_m2": 3.63, "asymmetry": 0.07}, "B": {"Vzz_1e21_V_per_m2": 2.16, "asymmetry": 0.44, "Vzz_axis": "along c", "isotope": "11B", "quadrupole_coupling_size_MHz": 2.12, "highest_NQR_line_MHz": 1.1}, "S1": {"Vzz_1e21_V_per_m2": 9.14, "asymmetry": 0.3, "isotope": "33S", "quadrupole_coupling_size_MHz": 15.3, "highest_NQR_line_MHz": 7.78}, "S2": {"Vzz_1e21_V_per_m2": 23.4, "asymmetry": 0.52, "isotope": "33S", "quadrupole_coupling_size_MHz": 39.3, "highest_NQR_line_MHz": 20.5}, "S3": {"Vzz_1e21_V_per_m2": 7.72, "asymmetry": 0.71, "isotope": "33S", "quadrupole_coupling_size_MHz": 13.0, "highest_NQR_line_MHz": 7.0}}}, "ground_state": {"method": "r²SCAN+rVV10", "program": "dft", "energy_above_hull_meV_per_atom": 8, "magnetic_order": "none"}, "notes_on_the_results": {"notes": ["By Löwdin's projections, B's p orbital along the axis of Vzz holds 0.65 electrons, and the two across it 0.83 each on average. These counts move charge from anions to cations, so they compare only between sites with like neighbours, and to about 0.03 electron. In our tests an imbalance of under 0.2 electron followed the gradient poorly."]}, "run_times": {"this_property": ["r²SCAN+rVV10 single point with electric field gradients (18 atoms, 90 k-points): 14 s on 16 vCPUs (Intel Xeon).", "r²SCAN+rVV10 single point (18 atoms, 90 k-points): 15 s on 16 vCPUs (Intel Xeon).", "Together these used 7.7 vCPU-minutes."]}}